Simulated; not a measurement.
{"formula": "Ba3In2O4S2", "space_group": "I4/mmm", "property": "relaxed structure and formation energy", "method": {"name": "r²SCAN", "program": "dft", "known_error": "On oxides and halides in our tests, it missed measured formation enthalpies by 0.07 eV per atom and volumes by 1% on average. Its competing phases and elements may have used any of our builds. Put on one zero, their energies agreed within 0.13 meV per atom in nine of ten, but about one magnetic run in fifty ended in another state."}, "notes": ["A learned potential took the relaxation's first steps, and DFT finished it. No distortion of lower symmetry was looked for, except any that an order of spins or orbitals brings, so the crystal may be unstable against one.", "The hull is built from a list of measured and predicted phases of these elements, in the same method. Most of those were relaxed by a learned potential and then loosely by DFT, which in a few left the potential's cell as it was.", "A label such as Ba1 counts that element's sites, in the structure's order.", "Our list of phases has no other structure of this formula, so none was compared.", "The gap of an oxide of Zn, Cd, In or tetravalent Sn in r²SCAN is often half the real one."], "structure": {"cell": {"a": 4.322, "c": 23.701}, "sites": [["Ba", "2a", 0, 0, 0], ["Ba", "4e", 0, 0, 0.1665], ["In", "4e", 0, 0, 0.4091], ["O", "8g", 0, 0.5, 0.0753], ["S", "4e", 0, 0, 0.3045]], "relaxed_in": "r²SCAN", "before_relaxation": {"source": "a calculated one from the Alexandria database", "space_group": "I4/mmm", "cell": {"a": 4.371, "c": 24.033}, "sites": [["Ba", "2a", 0, 0, 0], ["Ba", "4e", 0, 0, 0.1668], ["In", "4e", 0, 0, 0.4084], ["O", "8g", 0, 0.5, 0.0755], ["S", "4e", 0, 0, 0.3045]]}}, "values": {"formation_energy_eV_per_atom": -2.18, "energy_above_hull_meV_per_atom": 83, "cohesive_energy_eV_per_atom": 4.74, "band_gap_eV": 0.72, "gap_is_direct": true, "least_direct_gap_eV": 0.72, "density_g_per_cm3": 5.77, "volume_Å3_per_atom": 20.13, "magnetic_order": "none", "dimensions_of_bonding": 3, "is_polar": false, "nearest_neighbours_Å": {"In–O": 2.19, "In–S": 2.48, "Ba–O": 2.8}, "neighbours": {"Ba1": "8 O at 2.80 Å [BaO₈ cube]", "Ba2": "4 O at 3.06 Å and 5 S (4 at 3.13 and 1 at 3.27 Å)", "In": "4 O at 2.19 Å and 1 S at 2.48 Å [InO₄S square pyramid]", "O": "2 In at 2.19 Å (161° apart) and 4 Ba (2 at 2.80 and 2 at 3.06 Å)", "S": "1 In at 2.48 Å and 5 Ba (4 at 3.13 and 1 at 3.27 Å)"}, "shortest_distances_of_other_pairs_Å": {"Ba–In": 3.54, "Ba–Ba": 3.95}, "lowest_mixture_of_other_formulas": [{"formula": "BaIn2O4", "space_group": "P2_1/m", "share_of_atoms": 0.636, "formation_energy_eV_per_atom": -2.17, "structure_is_from": "OQMD"}, {"formula": "BaS", "space_group": "Fm-3m", "share_of_atoms": 0.364, "formation_energy_eV_per_atom": -2.428, "structure_is_from": "the Materials Project"}], "energy_above_that_mixture_meV_per_atom": 83}, "notes_on_the_results": {"notes": ["Through its 8 O, Ba1 shares faces with 2 Ba, edges with 4 Ba and 8 In, and corners with 8 Ba. Through its 4 O and 5 S, Ba2 shares faces with 5 Ba and 4 In, edges with 4 Ba, and corners with 8 Ba and 1 In. Through its 4 O and 1 S, In shares faces with 4 Ba, edges with 4 Ba, and corners with 1 Ba and 4 In (In–O–In 161°).", "The formation energy is relative to bcc Ba, tetragonal In, O₂ molecules and orthorhombic S₈.", "No moments survive from a start with parallel spins.", "The band gap is direct, at Γ."]}, "run_times": {"relaxation_and_ground_state": ["The learned potential PET-MAD, first guess at the structure, which DFT may not use (11 atoms): 23 s on 4 vCPUs (AMD EPYC).", "r²SCAN single point, 2 runs (11 atoms): 12 s (49 k-points, spin-polarised) and 14 s (243 k-points) on 4 vCPUs (AMD EPYC).", "r²SCAN relaxation (11 atoms, 100 k-points, 5 steps): 17 s on 4 vCPUs (AMD EPYC).", "r²SCAN single point with band energies (11 atoms, 100 k-points, bands at 91 k-points): 9 s on 16 vCPUs (AMD EPYC).", "r²SCAN single point with band energies (11 atoms, 100 k-points, bands at 3 k-points): 8 s on 4 vCPUs (AMD EPYC).", "Together these used 7.3 vCPU-minutes."]}}